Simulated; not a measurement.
{"material": "amorphous SiO₂/largely crystalline HfO₂ with an oxide layer of 50% Nd and 50% U, at 3.6×10¹⁴ cations/cm²", "family": "thinner and thicker dipole layers between amorphous silica and largely crystalline hafnia", "design": {"dopant": "U", "codopant": "Nd", "share": 50, "cations": 4}, "added_cations_1e14_per_cm2": {"Nd": 1.81, "U": 1.81}, "method": "Learned potentials made this structure. NEP89 quenched the two films, and PET-MAD relaxed them, and then, with every mass set to 25 u, melted the middle of the stack at 5000 K, held it at 3200 K for 4.5 ps, cooled it to 1400 K in 9 ps and then to 100 K, and relaxed it. r²SCAN in our DFT code at 500 eV (PAW, Γ point, dipole correction) then relaxed it for up to 12 steps, towards 0.12 eV/Å. Atoms tagged 0 stayed where the potentials put them, and those tagged 2 moved as one body. The undoped stacks' and crystalline oxides' values were calculated beforehand in our DFT code, with the same PAW files. A threshold shift is the vacuum step of a blank, which is the same stack with a layer of HfO₂, less this stack's. The learned potential is poor for open 4f shells, so it melted La in place of Nd, and only the DFT relaxation tells the two apart. There Nd is trivalent, with its 4f electrons held in the core, so their levels are left out of the gap. The blank's layer has as many cations as this one. What HSE06 adds to the blank is taken from a blank with eight. No cell was tested for whether bonds still join the silica to the hafnia.", "check_against_measurements": "At this dose the method failed its check. With La, Al and Y, mean shifts from the blank were 0.165 V off, where predicting no shift gives 0.166, though the three came out in the measured order. From the stack with no layer, which wasn't the check's zero, they were 0.05 V off. The measured values were interpolated or scaled from other doses, and the other elements and quantities are unchecked at this one. No measured shift was compared for Nd. No measured shift was compared for U.", "limits": "There is no silicon channel, gate metal or fixed charge, and the layer was put at the interface by hand. The potentials have no explicit long-range electrostatics. PET-MAD's energies favour large dipoles more than r²SCAN's do, so it probably exaggerates differences between layers. The slab's free faces can set its gap. The melt's height is fixed by an assumed volume for each oxide, which the added thickness mostly repeats.", "note": "This is one small glass. Its step scatters from glass to glass by 0.6 to 1.2 V, depending on the layer, so only the mean of many is a prediction. A state's shares are as our DFT code divides it among the atoms, and another division would give other shares.", "caution": "Some of these results are doubtful; see the notes after them.", "zero_of_the_shifts": "The blank only adds HfO₂ to HfO₂, which should shift nothing, yet its vacuum step lies 0.21 ± 0.05 V from that of the stack with no layer, for an unknown cause. So the zero of these shifts is unsure by about that much, and those from the blank were mostly more negative than the measured ones.", "threshold_shift_of_all_cells_V": {"mean": -0.228, "standard_error": 0.063, "cells": 125, "mean_from_the_stack_with_no_layer": -0.016}, "r2SCAN": {"vacuum_step_hafnia_less_silica_eV": -0.816, "slab_gap_eV": 1.214, "highest_filled_state_shares": {"O": 0.92, "Si": 0.02, "Hf": 0.01, "U": 0.03, "Nd": 0.02}, "lowest_empty_state_shares": {"O": 0.1, "Si": 0.0, "Hf": 0.0, "U": 0.9, "Nd": 0.0}, "threshold_shift_V": -1.053, "largest_force_left_eV_per_angstrom": 0.107, "dopants": {"Nd": {"effective_coordination_number": 5.33, "oxygen_bond_angstrom": 2.385, "share_of_its_oxygens_on_Si": 0.45, "share_of_its_oxygens_on_Hf": 0.55}, "U": {"effective_coordination_number": 4.9, "oxygen_bond_angstrom": 2.055, "share_of_its_oxygens_on_Si": 0.67, "share_of_its_oxygens_on_Hf": 0.42}}, "Si_O_Si_bridges": 42, "oxygens_on_one_Si": 12, "O_O_bonds": 0}, "structure_from_the_learned_potentials": {"cell_angstrom": [10.5, 10.5, 28.0], "elements": "O O O O Si O O Si Si Si O O Si O O O O Si Si O O O O O Si Si O Si O O O O O Si Si Si O Si Si Si Si O O O O O O Si O O O O O O O O O O Si Si Si O O Si O O Si O O O Si O O O Hf O O Hf O O O Hf O O Hf O Hf Hf O O O O Hf Hf Hf O O O Hf Hf O O O O O O O Hf Hf Hf Hf O O Hf Hf O O O O Hf O O Hf Hf O Hf O Hf O O O Hf O O O O O O Hf O O O O O O U O O O U Nd Nd O O O O O", "tags": "0100101111100111011011101001101010000000011100100110101000010000011011102121121212222122211211122112222222111111122211111211211212121212222212111111111111111", "positions_angstrom": [[6.782, 2.084, 7.342], [3.497, 3.588, 12.538], [2.41, 1.189, 8.14], [6.141, 0.869, 5.103], [1.466, 6.212, 11.99], [6.708, 7.78, 6.371], [7.049, 6.076, 9.804], [10.483, 2.028, 10.85], [0.039, 5.066, 9.661], [4.368, 7.431, 15.476], [5.299, 2.019, 11.815], [4.824, 8.987, 5.224], [7.979, 6.825, 6.789], [5.677, 4.694, 11.668], [4.558, 6.158, 9.76], [0.648, 7.469, 12.463], [10.348, 5.186, 8.024], [2.432, 0.465, 9.614], [8.302, 7.091, 9.666], [9.706, 1.882, 7.745], [7.98, 8.374, 10.626], [0.761, 1.945, 17.194], [1.361, 5.579, 10.492], [5.014, 4.557, 7.54], [5.304, 0.644, 10.969], [10.426, 5.354, 6.409], [1.465, 5.712, 5.957], [9.657, 0.902, 13.608], [2.048, 9.426, 9.226], [2.702, 5.34, 8.235], [1.448, 1.37, 10.546], [10.083, 3.88, 5.852], [10.328, 3.531, 10.196], [9.359, 0.531, 8.579], [7.016, 2.098, 5.73], [4.957, 0.007, 5.831], [5.346, 5.989, 5.281], [6.513, 0.741, 8.199], [1.21, 9.049, 7.863], [5.143, 7.518, 5.891], [9.977, 2.309, 6.198], [6.027, 9.926, 11.765], [7.637, 4.491, 17.111], [5.156, 6.003, 15.176], [9.336, 6.486, 5.914], [7.905, 10.429, 8.218], [3.813, 0.318, 10.445], [2.366, 6.455, 7.108], [0.948, 1.643, 5.864], [5.897, 0.837, 15.432], [6.161, 1.081, 9.692], [7.331, 5.355, 6.978], [3.139, 6.36, 12.282], [8.602, 1.874, 5.39], [4.122, 3.598, 9.866], [1.222, 7.476, 7.653], [6.362, 3.542, 5.329], [3.753, 7.246, 6.754], [2.174, 0.802, 6.544], [5.789, 6.073, 10.799], [5.979, 4.816, 6.259], [10.334, 9.829, 8.138], [5.356, 10.391, 7.428], [4.13, 4.898, 8.856], [1.809, 9.721, 6.515], [5.859, 7.33, 11.79], [4.644, 3.44, 11.417], [3.577, 0.885, 5.723], [9.438, 1.003, 10.123], [9.497, 6.177, 10.22], [6.927, 8.554, 11.866], [8.545, 7.534, 8.109], [7.64, 5.669, 21.071], [9.66, 5.853, 15.397], [2.388, 6.788, 21.368], [2.465, 7.056, 19.184], [2.335, 4.356, 19.077], [9.39, 1.536, 21.369], [7.705, 1.553, 17.33], [7.638, 8.195, 20.879], [7.622, 7.022, 17.247], [4.138, 4.204, 22.468], [4.13, 2.948, 20.884], [5.888, 8.16, 22.83], [2.388, 1.539, 21.369], [7.65, 8.474, 13.316], [5.89, 6.786, 21.362], [4.137, 9.453, 22.466], [2.391, 5.354, 22.897], [1.258, 5.044, 13.169], [6.786, 9.432, 16.91], [0.635, 8.194, 20.881], [7.529, 8.46, 18.674], [2.396, 0.6, 17.694], [4.15, 3.289, 18.808], [5.891, 5.352, 22.891], [0.636, 2.945, 20.886], [5.877, 1.847, 19.223], [5.739, 0.611, 17.56], [5.889, 1.537, 21.367], [9.389, 2.909, 22.839], [2.386, 8.161, 22.837], [5.888, 0.101, 22.894], [2.389, 0.103, 22.895], [4.138, 0.422, 21.075], [7.638, 2.944, 20.883], [5.083, 8.677, 14.796], [9.329, 5.842, 17.416], [7.709, 3.092, 18.706], [0.591, 3.208, 18.798], [4.131, 8.552, 18.812], [4.232, 7.336, 17.123], [5.846, 9.648, 19.14], [0.638, 9.45, 22.466], [7.639, 9.449, 22.464], [9.389, 0.099, 22.896], [0.687, 4.62, 17.192], [0.834, 9.899, 17.027], [5.839, 7.031, 19.15], [9.586, 0.649, 17.026], [9.386, 7.135, 19.18], [7.639, 0.42, 21.077], [2.34, 5.784, 17.64], [5.99, 5.696, 17.496], [9.388, 8.158, 22.834], [0.526, 8.539, 18.69], [4.116, 4.81, 17.397], [7.64, 4.203, 22.464], [4.019, 9.945, 17.294], [9.387, 5.352, 22.893], [8.048, 0.647, 13.455], [0.639, 4.201, 22.47], [2.346, 1.827, 19.289], [5.887, 2.912, 22.835], [2.308, 9.6, 19.101], [0.639, 0.418, 21.076], [0.64, 5.667, 21.077], [2.387, 2.912, 22.841], [9.39, 6.786, 21.364], [4.13, 8.197, 20.881], [9.237, 9.614, 18.472], [4.137, 5.671, 21.076], [5.975, 4.307, 18.977], [0.666, 7.175, 17.232], [10.141, 2.057, 12.453], [3.373, 5.173, 13.882], [0.104, 10.125, 13.514], [2.814, 7.036, 15.018], [9.375, 4.348, 18.916], [6.974, 9.888, 14.788], [0.117, 8.148, 14.606], [0.17, 3.872, 14.941], [2.651, 4.101, 15.245], [4.046, 1.937, 17.337], [9.791, 1.688, 15.06], [8.922, 9.737, 15.618], [9.486, 1.808, 19.167]]}, "structure_after_r2SCAN": {"cell_angstrom": [10.5, 10.5, 28.0], "elements": "O O O O Si O O Si Si Si O O Si O O O O Si Si O O O O O Si Si O Si O O O O O Si Si Si O Si Si Si Si O O O O O O Si O O O O O O O O O O Si Si Si O O Si O O Si O O O Si O O O Hf O O Hf O O O Hf O O Hf O Hf Hf O O O O Hf Hf Hf O O O Hf Hf O O O O O O O Hf Hf Hf Hf O O Hf Hf O O O O Hf O O Hf Hf O Hf O Hf O O O Hf O O O O O O Hf O O O O O O U O O O U Nd Nd O O O O O", "tags": "0100101111100111011011101001101010000000011100100110101000010000011011102121121212222122211211122112222222111111122211111211211212121212222212111111111111111", "positions_angstrom": [[6.782, 2.084, 7.342], [3.483, 3.806, 12.555], [2.41, 1.189, 8.14], [6.141, 0.869, 5.103], [1.405, 6.544, 11.852], [6.708, 7.78, 6.371], [7.025, 6.114, 9.751], [10.508, 2.134, 10.751], [0.087, 5.157, 9.63], [4.019, 8.003, 15.043], [5.168, 2.046, 11.812], [4.824, 8.987, 5.224], [7.979, 6.825, 6.789], [5.719, 4.707, 11.624], [4.546, 6.169, 9.761], [0.582, 7.823, 12.232], [10.348, 5.186, 8.024], [2.406, 0.466, 9.61], [8.296, 7.1, 9.658], [9.706, 1.882, 7.745], [7.987, 8.4, 10.599], [0.338, 2.781, 16.715], [1.37, 5.836, 10.39], [5.014, 4.557, 7.54], [5.259, 0.704, 10.923], [10.426, 5.354, 6.409], [1.465, 5.712, 5.957], [9.342, 1.363, 13.357], [2.037, 9.422, 9.229], [2.702, 5.34, 8.235], [1.444, 1.376, 10.556], [10.083, 3.88, 5.852], [10.523, 3.601, 10.057], [9.359, 0.531, 8.579], [7.016, 2.098, 5.73], [4.957, 0.007, 5.831], [5.346, 5.989, 5.281], [6.513, 0.741, 8.199], [1.21, 9.049, 7.863], [5.143, 7.518, 5.891], [9.977, 2.309, 6.198], [5.982, 9.964, 11.682], [7.201, 5.226, 16.672], [4.909, 6.619, 14.812], [9.336, 6.486, 5.914], [7.905, 10.429, 8.218], [3.801, 0.315, 10.394], [2.366, 6.455, 7.108], [0.948, 1.643, 5.864], [5.604, 1.463, 14.914], [6.148, 1.153, 9.676], [7.331, 5.355, 6.978], [3.062, 6.613, 12.261], [8.602, 1.874, 5.39], [4.083, 3.621, 9.884], [1.222, 7.476, 7.653], [6.362, 3.542, 5.329], [3.753, 7.246, 6.754], [2.174, 0.802, 6.544], [5.796, 6.098, 10.78], [5.979, 4.816, 6.259], [10.334, 9.829, 8.138], [5.356, 10.391, 7.428], [4.13, 4.898, 8.856], [1.809, 9.721, 6.515], [5.9, 7.349, 11.776], [4.612, 3.512, 11.438], [3.577, 0.885, 5.723], [9.447, 1.07, 10.101], [9.454, 6.152, 10.241], [6.914, 8.615, 11.814], [8.545, 7.534, 8.109], [7.227, 6.48, 20.59], [9.208, 6.367, 14.933], [1.975, 7.599, 20.887], [2.012, 7.89, 18.643], [1.949, 5.183, 18.588], [8.977, 2.347, 20.888], [7.253, 2.304, 16.893], [7.225, 9.006, 20.398], [7.232, 7.773, 16.784], [3.725, 5.015, 21.987], [3.717, 3.758, 20.404], [5.475, 8.971, 22.35], [1.975, 2.35, 20.888], [7.642, 8.732, 13.254], [5.477, 7.597, 20.882], [3.724, 10.264, 21.985], [1.978, 6.165, 22.416], [1.1, 5.378, 13.004], [6.318, 10.123, 16.473], [0.222, 9.005, 20.4], [7.128, 9.202, 18.246], [1.992, 1.374, 17.227], [3.726, 4.073, 18.323], [5.478, 6.163, 22.41], [0.223, 3.756, 20.406], [5.45, 2.641, 18.738], [5.322, 1.392, 17.069], [5.476, 2.348, 20.886], [8.976, 3.72, 22.358], [1.973, 8.972, 22.356], [5.475, 0.912, 22.413], [1.976, 0.914, 22.414], [3.725, 1.233, 20.594], [7.225, 3.755, 20.402], [4.649, 9.228, 14.27], [8.903, 6.556, 16.944], [7.261, 3.865, 18.249], [0.217, 4.029, 18.338], [3.738, 9.359, 18.337], [3.969, 8.104, 16.683], [5.443, 10.458, 18.661], [0.225, 10.261, 21.985], [7.226, 10.26, 21.983], [8.976, 0.91, 22.415], [0.301, 5.417, 16.731], [0.385, 10.722, 16.678], [5.452, 7.828, 18.705], [9.169, 1.437, 16.726], [8.999, 7.896, 18.702], [7.226, 1.231, 20.596], [1.929, 6.604, 17.113], [5.588, 6.472, 17.06], [8.975, 8.969, 22.353], [0.13, 9.3, 18.215], [3.696, 5.554, 16.849], [7.227, 5.014, 21.983], [3.598, 10.712, 16.799], [8.975, 6.163, 22.412], [7.751, 1.102, 13.054], [0.226, 5.012, 21.989], [1.949, 2.645, 18.791], [5.474, 3.723, 22.354], [1.926, 10.413, 18.648], [0.226, 1.229, 20.595], [0.228, 6.478, 20.596], [1.974, 3.722, 22.36], [8.978, 7.596, 20.883], [3.717, 9.008, 20.4], [8.802, 10.377, 18.086], [3.725, 6.482, 20.595], [5.53, 5.102, 18.537], [0.195, 7.983, 16.661], [10.017, 2.449, 12.274], [3.164, 5.395, 13.86], [-0.212, 10.594, 13.324], [2.471, 7.311, 14.878], [8.964, 5.112, 18.443], [6.643, 10.413, 14.44], [-0.471, 8.54, 14.149], [-0.211, 4.374, 14.655], [2.206, 4.308, 15.026], [3.673, 2.706, 16.846], [9.326, 2.262, 14.737], [8.473, 10.353, 15.311], [9.088, 2.579, 18.662]]}, "notes_on_the_results": {"known_limit": "Where our DFT code holds a lanthanide's 4f shell in the core, it uses pslibrary's PAW files with an added f projector. That projector was set by agreement with VASP, so a repeat in VASP isn't wholly independent. "}, "run_times": ["melt and quench of 2 cells with the learned potential PET-MAD, 64 runs (157 atoms): 1,991 to 5,179 s each on 4 vCPUs (AMD EPYC, Intel Xeon).", "r²SCAN relaxation in our DFT code, 126 runs (157 atoms): 367 to 2,082 s each on 16 vCPUs (AMD EPYC, Intel Xeon).", "HSE06 single point in our DFT code, 4 runs (157 atoms): 545 to 947 s each on 16 vCPUs (AMD EPYC)."]}